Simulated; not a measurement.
{"formula": "Pt5AgSi", "space_group": "P4/mmm", "property": "Bader charges", "method": {"name": "r²SCAN, with Bader's analysis of the density", "program": "our DFT code", "known_error": "In our tests on over 100 crystals, our DFT code's and VASP's mean charges of an element differed by 0.01 e in the median, and by about 0.3 e at most, in perchlorates, where our DFT code's match a calculation with all the electrons."}, "notes": ["Sites are numbered by element in the order of the structure's list, and are given only where an element's atoms differ by 0.05 e or more.", "A Bader charge is not an oxidation state: in a salt it's usually smaller, and in an alloy it also counts how the atoms share the space.", "Our own script averages the atoms' charges, and gives any maximum of the density on a bond between two like atoms of a non-metal or metalloid to those atoms.", "Electrons between the atoms, as in an electride, count as an atom's unless the density has a maximum there.", "The values leave out spin–orbit coupling."], "values": {"mean_charges_e": {"Pt": -0.42, "Ag": 0.34, "Si": 1.74}, "charges_of_unlike_sites_e": {"Pt1": -0.22, "Pt2": -0.47}, "mean_basin_volumes_Å3": {"Pt": 17.7, "Ag": 13.8, "Si": 7.0}}, "structure": {"cell": {"a": 3.925, "c": 7.103}, "sites": [["Pt", "1a", 0, 0, 0], ["Pt", "4i", 0, 0.5, 0.2958], ["Ag", "1c", 0.5, 0.5, 0], ["Si", "1b", 0, 0, 0.5]], "relaxed_in": "r²SCAN", "starting_structure": "a calculated one from the Materials Project"}, "ground_state": {"method": "r²SCAN", "program": "our DFT code", "energy_above_hull_meV_per_atom": 52, "magnetic_order": "none"}, "run_times": {"this_property": ["Our DFT code, r²SCAN single point with Bader charges (7 atoms, 810 k-points): 35 s on 4 vCPUs (AMD EPYC)."]}}